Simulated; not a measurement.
{"formula": "CoRu", "space_group": "Pmma", "property": "dilute substitutional solute", "of": {"solute": "Mn"}, "method": {"name": "r²SCAN supercell, relaxed in a fixed cell and corrected for its strain", "program": "dft", "known_error": "In pure non-magnetic metals, plain r²SCAN missed 22 measured heats of solution by 0.13 eV on average and up to 0.5, 32 changes of volume by 0.6 Å³ and up to 3.8, with transition metals' the worst, and 18 bindings with a vacancy by 0.07 eV and up to 0.2, and all three heats at saturation were 0.3 to 0.7 eV too high; no compound was checked; no magnet was checked in this functional."}, "notes": ["One atom of Mn took the place of one of Co or Ru in an antiferromagnetic supercell of 64 atoms that repeats every 9.8 Å, and the atoms were relaxed in the fixed cell. Each of two unlike sites was calculated.", "No site between the atoms was calculated. Each relaxation kept its starting symmetry, so a lower form with less would have been missed. Zero-point motion and the entropy of vibrations are left out.", "The remaining notes are on the crystal's structure and ground state.", "r²SCAN puts the magnetic metals Cr, Fe and Co too low in energy beside many of their compounds, so one that has been made can seem unstable, most of all where that element is among its competing phases.", "r²SCAN can give a metal moments that are too large, or that the real one lacks, and can choose the wrong order."], "structure": {"cell": {"a": 4.134, "b": 2.654, "c": 4.422}, "sites": [["Co", "2e", 0.25, 0, 0.1644], ["Ru", "2f", 0.25, 0.5, 0.6747]], "relaxed_in": "r²SCAN", "starting_structure": "an ordered model of a disordered alloy, made by putting other elements into a structure from the Materials Project or the Crystallography Open Database and relaxing it with the learned potential PET-OMat"}, "values": {"replaces": "Co", "heat_of_solution_from_its_element_eV": -0.4, "chemical_potential_of_the_replaced_atom_for_that_heat_from_its_element_eV": 0.0, "heat_of_solution_at_saturation_eV": 0.05, "change_of_volume_Å3_per_solute_atom": 1.8, "solute_moment_μB": 2.9}, "ground_state": {"method": "r²SCAN", "program": "dft", "energy_above_hull_meV_per_atom": 183, "magnetic_order": "antiferromagnetic"}, "notes_on_the_results": {"notes": ["Its heat of solution on Co is −0.40 eV, counted from antiferromagnetic δ-Mn (space group Im-3m, lower in r²SCAN than its usual form), so dissolving it gives off heat. That is for the growth of the host that favours the solute most, with a chemical potential, counted from the element at 0 K, of 0.00 eV for Co, in equilibrium with elemental Ru. It would be −0.30 eV on Ru, in the growth that favours each. At saturation the heat on Co is 0.05 eV, with chemical potentials, counted from the elements at 0 K, of −0.45 eV for Mn and 0.00 eV for Co, in equilibrium with elemental Ru and solid MnCo₂ from our own calculations. That heat depends on how stable solid MnCo₂ really is, for which only a predicted structure was used. The higher that is, the less dissolves. The host lies 183 meV per atom above its competing phases, which set the chemical potentials. Its own atoms' are on average that much higher, and one element's may be several times that, which would shift the heats.", "Relaxing moves the nearest atoms: 4 Co by 0.02 Å outwards on average; 8 Ru by 0.01 Å outwards on average. By the cell's stress and the host's bulk modulus, each atom of Mn would swell the crystal by 1.8 Å³, or 15% of a mean atom's volume. The Mn has a moment of 2.89 μB. A real solute's may fluctuate or be screened, which this calculation can't show, and its size and heat depend on it. The cell has a net moment of 3.43 μB, along the solute's."]}, "run_times": {"this_property": ["Choice of a supercell: 3 s on 16 vCPUs (AMD EPYC).", "r²SCAN single point, 7 runs (spin-polarised): from 17 s (8 atoms, 1,728 k-points) to 2.4 min (64 atoms, 3×3×3 k-mesh) on 16 vCPUs (AMD EPYC), summing to 9.5 min.", "r²SCAN single point, 2 runs (64 atoms, 6×6×6 k-mesh, spin-polarised): 6.0 to 6.1 min each on 32 vCPUs (AMD EPYC).", "r²SCAN relaxation in a fixed cell, 5 runs (64 atoms, 3×3×3 k-mesh, spin-polarised, 4 steps): 2.1 to 3.6 min each on 16 vCPUs (AMD EPYC), summing to 14 min.", "Together these used 13 vCPU-hours.", "Its runs, timed or not, include those on the perfect crystal, but not any shared ones behind its elements' energies and its competing phases."]}}